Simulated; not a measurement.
{"film": "amorphous InGaZnO₄ (cooled at 3 K/ps)", "defect": "one added H", "method": "Plane-wave PAW DFT in VASP 6.6.1, with the potentials In_d, Ga_d_GW, Zn, O and H, at 450 eV, in a periodic amorphous cell of about 72 metal atoms, made self-consistent at the one k-point (¼, ¼, ¼). Each run begins with a rough one in PBEsol, which in a charged cell gives a BRMIX warning, as it starts from neutral atoms. Every run is a single point at a structure that r²SCAN relaxed in our DFT code, in a cell that a learned potential had quenched. A defect's structure is a minimum from a search about one site. It needn't be the lowest there, nor its charge the stable one. The cell has one defect for about 100 O, and a uniform background cancels any charge. Its O are matched to the perfect film's by the least movement, which also names any vacant site, and a distance from the defect is from the nearest of that site and its H. r²SCAN and LAK are meta-GGAs, and HSE06 is a screened hybrid. A quadrupole coupling, as NMR sees it, is C_Q = eQV_zz/h, where V_zz is the largest principal value in size of the electric field gradient at the nucleus, with the atoms at rest and no spin. η is that tensor's asymmetry, from 0 to 1, and near 1 the sign of C_Q means little. Q is 2.85783 for ²H, −25.58 for ¹⁷O, 772 for ¹¹⁵In, 107 for ⁷¹Ga and 122 for ⁶⁷Zn, in mb (Pyykkö, Mol. Phys. 116, 1328, 2018), the last good to 8%. The cores are frozen, so their polarisation is left out. The atoms described are any H, any hydroxyl's O, the nearest metal to any H on metal and, where electrons are trapped, the nearby metal or pair of metals whose spheres gain most s electrons in r²SCAN. Beside an H, those must also match the metals that hold the electrons in our DFT code. If that leaves no O or no metal, the most changed one is added, which is that within 4 Å whose 1s level the defect moves most, up or down. In, Ga and Zn count as bonded to O within 2.65, 2.35 and 2.5 Å, and to H within 2.45, 2.2 and 2.25, and H to O within 1.3.", "film's_making": "The film is modelled by 8 cubic, periodic and stoichiometric cells of 168 atoms, with no surface and no hydrogen of their own. A learned potential cooled each from a melt, at 3 K/ps from 1,900 to 700 K, at no pressure. r²SCAN relaxed the cells to zero pressure, though a cube keeps a shear stress of about 1 GPa, and aged them: it put a vacancy (neutral, and +2) or a proton at each O, or a hydride beside each metal atom, relaxed, undid that and relaxed again, and kept any form that was over 0.04 eV lower with no O–O or metal–metal bond. A wider search can still find lower ones. A sputtered or ALD film isn't made so, and its structure may differ.", "known_errors": "Against PySCF's r²SCAN with all electrons in 11 small molecules, the gradients at In, Ga and Zn were on average 10 to 12% too small with the usual potentials, and 2 to 4% with semicore ones, which free the next s and p shells. With either they were about 4% too small at O, and 3% too large at H. In four cells of amorphous InGaZnO₄, semicore potentials raised In's by 10%, Ga's by 9% and Zn's by 4%. No value here is corrected for that. In five defects' cells with the usual potentials, a cutoff of 600 eV or four k-points moved an element's in r²SCAN by under 1% on average. No larger cell was tried, and no second code has repeated a film.", "lab_check": "Against seven measured couplings of Zn, Ga and O in crystalline oxides and hydroxides, r²SCAN's median miss was 20%, which misses our bar of 15%, LAK's 20% and HSE06's 18%. r²SCAN's were 20 to 26% too small at three Ga, 43% at the one Zn, and up to 17% too large at three O. With semicore potentials, which we tried afterwards, its median miss was 18%. We found none at In or H, or in a film.", "series": "Quadrupole couplings: added H atoms in amorphous InGaZnO₄ (cooled at 3 K/ps)", "cell": {"name": "cell 5, site 112", "atoms_with_no_defect": "In24 Ga24 Zn24 O96", "side_Å": 12.88, "film's_density_g/cm³": 5.88}, "charge": "+1", "hydrogen_is": "a hydroxyl", "atoms_within_4_Å_of_the_defect_or_described_below,_by_their_numbers_in_this_cell,_xyz_in_Å": "H 168: 0.00 0.00 0.00; O 142: -0.15 -0.96 -0.04; O 128: 1.19 1.96 -0.57; Zn 62: -2.07 -1.15 -0.74; Zn 53: -0.67 -1.74 1.81; In 12: 2.09 -1.63 0.01; O 131: -1.36 1.99 1.14; O 146: 1.44 -1.24 2.08; Zn 48: 0.54 2.50 1.26; Zn 68: 0.59 -0.29 -2.95; O 104: -1.30 -0.44 -2.72; O 105: 2.05 -1.16 -1.97; O 108: 0.46 1.47 3.01; O 112: -3.27 0.41 -1.07; Ga 31: -2.13 1.07 2.52; O 94: -2.58 -2.16 0.87; Ga 26: 1.88 0.33 2.93; O 99: -1.72 -0.68 3.04; In 1: -2.73 2.46 -0.26; In 15: 0.17 3.29 -1.87; O 113: -1.84 2.56 -2.16; O 135: 3.16 1.07 1.88", "nuclei": [{"nucleus": "²H of atom 168", "is": "a hydroxyl's H", "neighbours_(and_how_many_O_each_metal_has)": "nearest O at 0.973 and 2.37 Å; its O has Zn at 2.05 Å (5 O), Zn at 2.08 Å (5 O), In at 2.34 Å (5 O)", "C_Q_MHz": {"r²SCAN": 0.282, "LAK": 0.282, "HSE06": 0.283}, "η": {"r²SCAN": 0.04, "LAK": 0.04, "HSE06": 0.04}}, {"nucleus": "¹⁷O of atom 142", "is": "a hydroxyl's O", "neighbours_(and_how_many_O_each_metal_has)": "Zn at 2.05 Å (5 O), Zn at 2.08 Å (5 O), In at 2.34 Å (5 O); H at 0.973 Å", "from_the_defect_Å": 0.97, "in_the_perfect_film": "Zn at 2.00 Å (5 O), Zn at 2.02 Å (5 O), Zn at 2.05 Å (4 O), In at 2.18 Å (5 O)", "moved_from_there_Å": 0.87, "in_the_perfect_film_in_r²SCAN": {"C_Q_MHz": 2.56, "η": 0.51}, "C_Q_MHz": {"r²SCAN": -6.49, "LAK": -6.81, "HSE06": -6.48}, "η": {"r²SCAN": 0.54, "LAK": 0.48, "HSE06": 0.56}}, {"nucleus": "¹¹⁵In of atom 12", "is": "the most changed metal within 4 Å", "neighbours": "O at 2.03, 2.09, 2.20, 2.24 and 2.34 Å; nearest metal Zn at 2.88 Å", "from_the_defect_Å": 2.65, "in_the_perfect_film": "O at 2.05, 2.12, 2.18, 2.18 and 2.35 Å; nearest metal Zn at 2.90 Å", "moved_from_there_Å": 0.16, "in_the_perfect_film_in_r²SCAN": {"C_Q_MHz": -299, "η": 0.64}, "C_Q_MHz": {"r²SCAN": -320, "LAK": -316, "HSE06": -339}, "η": {"r²SCAN": 0.19, "LAK": 0.18, "HSE06": 0.18}}], "other_atoms_within_4_Å": {"columns": "the atom (and its neighbours), its distance from the defect in Å, C_Q in MHz in the perfect film in r²SCAN, the same here in r²SCAN, LAK and HSE06, and η here in r²SCAN", "rows": ["O 128 (InGaZn) 2.37 4.15 3.92 3.71 4.08 0.41", "Zn 62 (5 O) 2.48 -20.1 -13.0 -13.4 -13.5 0.60", "Zn 53 (5 O) 2.60 -17.9 7.3 7.4 7.5 0.60", "O 131 (InGaZn) 2.67 5.22 5.13 4.66 5.40 0.31", "O 146 (InGaZn2) 2.81 -2.14 -2.07 -1.95 -2.21 0.58", "Zn 48 (4 O) 2.85 27.9 27.6 28.2 27.9 0.43", "Zn 68 (4 O) 3.02 27.1 25.7 26.2 26.1 0.55", "O 104 (Ga2Zn2) 3.04 3.42 3.06 2.93 3.13 0.32", "O 105 (InGaZn) 3.07 4.63 5.13 4.85 5.28 0.50", "O 108 (InGaZn) 3.38 3.58 3.34 3.16 3.47 0.69", "O 112 (In2GaZn) 3.47 2.05 -2.25 -2.15 -2.37 0.72", "Ga 31 (4 O) 3.47 -15.8 16.3 16.3 16.7 0.98", "O 94 (In2Zn2) 3.47 3.20 2.66 2.49 2.81 0.20", "Ga 26 (4 O) 3.50 5.8 -5.1 -5.1 -5.3 0.85", "O 99 (In2GaZn, was InGaZn) 3.56 2.76 1.88 1.74 1.98 0.27", "In 1 (5 O) 3.69 193 227 226 241 0.79", "In 15 (5 O) 3.79 -144 -147 -145 -154 0.74", "O 113 (In3Ga) 3.82 -2.22 -2.25 -2.12 -2.35 0.94", "O 135 (InGaZn) 3.83 3.77 3.65 3.35 3.86 0.16"]}, "run_times": ["r²SCAN ground state, with core levels and field gradients, in VASP, 2 runs (168 to 169 atoms): 553 to 863 s each on 16 vCPUs (AMD EPYC, Intel Xeon).", "LAK ground state, with core levels and field gradients, in VASP (169 atoms): 491 s on 16 vCPUs (AMD EPYC).", "HSE06 ground state, with core levels and field gradients, in VASP (169 atoms): 3,215 s on 16 vCPUs (AMD EPYC)."]}